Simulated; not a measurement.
{"formula": "C13H22O", "space_group": "P2_1", "property": "Bader charges", "method": {"name": "r²SCAN+rVV10, with Bader's analysis of the density", "program": "our DFT code", "known_error": "In our tests on over 100 crystals, our DFT code's and VASP's mean charges of an element differed by 0.01 e in the median, and by about 0.3 e at most, in perchlorates, where our DFT code's match a calculation with all the electrons."}, "notes": ["Sites are numbered by element in the order of the structure's list, and are given only where an element's atoms differ by 0.05 e or more.", "A Bader charge is not an oxidation state: in a salt it's usually smaller, and in an alloy it also counts how the atoms share the space.", "Our own script averages the atoms' charges, and gives any maximum of the density on a bond between two like atoms of a non-metal or metalloid to those atoms.", "The remaining notes are on the crystal's structure and ground state.", "In a crystal of molecules, the gap in r²SCAN+rVV10 was typically 35 to 45% narrower than by G₀W₀ in our tests."], "values": {"mean_charges_e": {"C": 0.08, "H": 0.01, "O": -1.23}, "charges_of_unlike_sites_e": {"C1": -0.04, "C2": 0.0, "C3": 0.07, "C4": 0.0, "C5": 0.02, "C6": 0.04, "C7": 0.02, "C8": -0.04, "C9": -0.02, "C10": 0.07, "C11": -0.03, "C12": -0.04, "C13": 1.02, "H1": 0.0, "H2": -0.01, "H3": 0.0, "H4": 0.0, "H5": -0.01, "H6": 0.02, "H7": 0.02, "H8": 0.0, "H9": 0.0, "H10": -0.03, "H11": -0.01, "H12": 0.07, "H13": -0.01, "H14": 0.0, "H15": 0.02, "H16": 0.02, "H17": 0.0, "H18": 0.05, "H19": 0.01, "H20": 0.03, "H21": -0.02, "H22": 0.01}, "mean_basin_volumes_Å3": {"C": 8.1, "H": 6.9, "O": 16.8}}, "structure": {"cell": {"a": 7.165, "b": 6.105, "c": 13.088, "beta": 104.73}, "sites": [["C", "2a", 0.0114, 0, 0.2902], ["C", "2a", 0.0002, 0.0613, 0.859], ["C", "2a", 0.0575, 0.7566, 0.3125], ["C", "2a", 0.0915, 0.115, 0.7662], ["C", "2a", 0.0744, 0.7051, 0.4286], ["C", "2a", 0.1994, 0.6739, 0.1673], ["C", "2a", 0.2461, 0.683, 0.2875], ["C", "2a", 0.2529, 0.8133, 0.501], ["C", "2a", 0.2869, 0.5491, 0.002], ["C", "2a", 0.3535, 0.5635, 0.1221], ["C", "2a", 0.4171, 0.3392, 0.1703], ["C", "2a", 0.4215, 0.8106, 0.3479], ["C", "2a", 0.4371, 0.8041, 0.4652], ["H", "2a", 0.0041, 0.5401, 0.7928], ["H", "2a", -0.0192, 0.8844, 0.8638], ["H", "2a", 0.0547, 0.2585, 0.5479], ["H", "2a", 0.1208, 0.9641, 0.7279], ["H", "2a", 0.0915, 0.1121, 0.9355], ["H", "2a", 0.1203, 0.1092, 0.3379], ["H", "2a", 0.0864, 0.5275, 0.4394], ["H", "2a", 0.1266, 0.5377, 0.6922], ["H", "2a", 0.1573, 0.448, 0.9775], ["H", "2a", 0.1828, 0.8419, 0.136], ["H", "2a", 0.2286, 0.2016, 0.7931], ["H", "2a", 0.2277, 0.9897, 0.5069], ["H", "2a", 0.2974, 0.2222, 0.1535], ["H", "2a", 0.2525, 0.7112, 0.9668], ["H", "2a", 0.2665, 0.5129, 0.3154], ["H", "2a", 0.2838, 0.7491, 0.5815], ["H", "2a", 0.398, 0.476, 0.9689], ["H", "2a", 0.4098, 0.9843, 0.325], ["H", "2a", 0.4736, 0.3474, 0.256], ["H", "2a", 0.4429, 0.2493, 0.6651], ["H", "2a", 0.4804, 0.671, 0.1417], ["H", "2a", 0.5303, 0.2723, 0.1372], ["O", "2a", 0.4058, 0.3033, 0.4705]], "relaxed_in": "r²SCAN+rVV10", "starting_structure": "a measured one from the Crystallography Open Database"}, "ground_state": {"method": "r²SCAN+rVV10", "program": "our DFT code", "energy_above_hull_meV_per_atom": 78, "magnetic_order": "none"}, "notes_on_the_results": {"notes": ["The remaining notes are on the crystal's structure and ground state.", "Its volume ends 9% smaller than in the measured structure from which it began. The calculation leaves out thermal and zero-point expansion."]}, "run_times": {"this_property": ["Our DFT code, r²SCAN+rVV10 single point with Bader charges (72 atoms, 72 k-points): 28 s on 16 vCPUs (AMD EPYC)."]}}